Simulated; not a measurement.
{"series": "A molecule breaks one of a surface atom's bonds (the etchant: X₂; the proton's relay: none; the surface: Si(100)-(2×1), with one X on each dimer atom; the site: 1; the bond: to *Si (a back bond); the atom's end groups: X₃; the atom's bonds to the solid: 1; the earlier steps: 2 × X₂; the reacting element: Ge)", "what_changes": "the halogen X", "about": "These values are gathered from the members' own records, and the series may have further members that aren't given here. A pair of members is compared in the methods that have both. The methods disagree on it if two put it in opposite orders, each by more than any stated margin, and it's otherwise too close to tell if one is within that margin. Signs are counted likewise. A percentage is null where the mean size is within the margin. Agreement between methods doesn't show that they're right.", "quantities": [{"quantity": "the reaction energy, in eV", "methods_and_checks": ["Plane-wave PAW DFT on slabs in the DFT code, with no zero-point terms. A learned potential proposed the structures, r²SCAN+rVV10 converged them, and any other method is a single point on those. Where 17 saddles from the same search were set against experiments, mostly for small molecules on silicon and metals, r²SCAN+rVV10's energy from the gas was off by 0.38 eV on average (70% of their mean size), and too low in 16. Against seven measured activation energies of eliminations from silanes, halodisilanes and germanes in the gas, r²SCAN+rVV10 with zero-point terms was off by 0.18 eV on average (8%), and missed our mark on the changes between like reactions (0.28 eV off, or about 100% of their mean size). On those molecules ωB97M-V (7%) and CCSD(T) (5%) met our marks. The highest step of one atom's removal didn't predict the measured activation energies of eight whole etches of Si and SiO₂, and missed our mark. Three of those, all by halogens or their atoms, had a stage for which no path to a stable product was found, and the other five were off by 0.8 eV on average (about 80%). RPBE has no dispersion term, so can put a state that dispersion binds, as it does a large adsorbed molecule, far too high. The methods' agreement is therefore also counted without it."], "members": [{"member": "F", "note": "Its own record lists a doubt. A search for the etchant's first reaction there has a record of its own. Earlier steps left its group in a pit, and the value includes the relief of any strain there.", "r²SCAN+rVV10": -6.17, "HSE06-D3(BJ)": -6.13, "rev-vdW-DF2": -5.92, "RPBE": -6.51, "ωB97M-V": -6.2}, {"member": "Cl", "note": "Its own record lists a doubt. Earlier steps left its group in a pit, and the value includes the relief of any strain there. Its layer is crowded, and the value includes that strain or its relief.", "r²SCAN+rVV10": -3.75, "HSE06-D3(BJ)": -3.54, "rev-vdW-DF2": -3.41, "RPBE": -4.61, "ωB97M-V": -3.63}], "agreement": {"margin": 0.03, "all methods but RPBE": {"on_each_member's_sign": {"agree": 2, "disagree": 0}, "on_each_pair's_order": {"agree": 1, "disagree": 0}}, "all methods": {"on_each_member's_sign": {"agree": 2, "disagree": 0}, "on_each_pair's_order": {"agree": 1, "disagree": 0}}, "HSE06-D3(BJ) against r²SCAN+rVV10": {"on_each_member's_sign": {"agree": 2, "disagree": 0}, "on_each_pair's_order": {"agree": 1, "disagree": 0}, "mean_difference": 0.125, "mean_absolute_difference_as_percent_of_the_mean_size": 2.5, "mean_absolute_difference_in_changes_between_members_as_percent_of_their_mean_size": 7.0}, "rev-vdW-DF2 against r²SCAN+rVV10": {"on_each_member's_sign": {"agree": 2, "disagree": 0}, "on_each_pair's_order": {"agree": 1, "disagree": 0}, "mean_difference": 0.295, "mean_absolute_difference_as_percent_of_the_mean_size": 5.9, "mean_absolute_difference_in_changes_between_members_as_percent_of_their_mean_size": 3.7}, "ωB97M-V against r²SCAN+rVV10": {"on_each_member's_sign": {"agree": 2, "disagree": 0}, "on_each_pair's_order": {"agree": 1, "disagree": 0}, "mean_difference": 0.045, "mean_absolute_difference_as_percent_of_the_mean_size": 1.5, "mean_absolute_difference_in_changes_between_members_as_percent_of_their_mean_size": 6.2}, "RPBE against r²SCAN+rVV10": {"on_each_member's_sign": {"agree": 2, "disagree": 0}, "on_each_pair's_order": {"agree": 1, "disagree": 0}, "mean_difference": -0.6, "mean_absolute_difference_as_percent_of_the_mean_size": 12.1, "mean_absolute_difference_in_changes_between_members_as_percent_of_their_mean_size": 21.5}}}]}